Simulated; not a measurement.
{"formula": "SbO2F", "space_group": "Cc", "property": "spin–orbit splittings at the band edges", "method": {"name": "r²SCAN with spin–orbit coupling", "program": "dft", "known_error": "In our tests on 11 semiconductors with no atom heavier than tellurium, r²SCAN's split-off energies were typically 5% under the measured ones (in Carrier and Wei, arXiv:cond-mat/0403409), while its gaps are usually too narrow, and its spin splittings have had only one test against measurement (Sakano et al., arXiv:1205.3005)."}, "notes": ["The bands, and so the gap, were made self-consistent with spin–orbit coupling, with no atom moved.", "Coordinates of k are in the reciprocal axes of the conventional cell.", "The remaining notes are on the crystal's structure and ground state.", "The gap in r²SCAN is typically 20 to 30% too narrow, by our tests."], "caution": "The crystal's structure or ground state is in some doubt; see the notes after the results.", "structure": {"cell": {"a": 8.618, "b": 5.17, "c": 5.468, "beta": 124.58}, "sites": [["Sb", "4a", 0, 0.2185, 0], ["O", "4a", 0.0665, 0.0781, 0.7489], ["O", "4a", 0.2403, 0.3804, 0.2622], ["F", "4a", 0.4315, 0.0559, 0.7495]], "relaxed_in": "r²SCAN", "starting_structure": "a calculated one from the Materials Project"}, "values": {"r²SCAN_gap_without_the_coupling_eV": 2.19, "r²SCAN_gap_with_the_coupling_eV": 2.19, "valence_top_at": "near k = (0.02, 0.27, −0.02)", "conduction_bottom_at": "Γ", "valence_spin_splitting_meV": 4, "conduction_spin_splitting_meV": 0, "conduction_spin_splitting_coefficient_α_eV_Å": "under 0.05"}, "ground_state": {"method": "r²SCAN", "program": "dft", "energy_above_hull_meV_per_atom": 24, "magnetic_order": "none"}, "notes_on_the_results": {"notes": ["Without the coupling, neither edge is a threefold level that lies clear of the other bands, so no split-off energy is given.", "Spins at the valence edge: the band's two branches lie 4.3 meV apart. The edge is a valley away from the k-points at which time reversal makes them meet, so it has no linear coefficient. Of such points the band comes nearest to the edge at Γ, 67 meV lower, near which its branches part by 2αk, with α of 0.12 eV Å along [0 1 0] and next to nothing across it.", "Spins at the conduction edge: the band's two branches lie within 1 meV of each other. Near Γ they have no splitting that is linear in k, or one with a coefficient under 0.05 eV Å. The fit gives about 0.037, which is too small to be resolved here.", "The remaining notes are on the crystal's structure and ground state.", "The crystal lies 24 meV per atom above another structure of this formula, one from our own calculations in space group P2_1/c, whose strongest bonds, judged by their lengths, form layers."]}, "run_times": {"this_property": ["r²SCAN+SOC single point with band energies (8 atoms, 100 k-points, with a search for the band edges over many further k-points): 10 s on 16 vCPUs (AMD EPYC)."]}}